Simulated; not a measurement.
{"formula": "Sr3SnS4", "space_group": "Pmmm", "property": "band gap", "method": {"name": "HSE06, without phonons or spin–orbit coupling, but for the values that name the coupling", "program": "dft", "known_error": "In our tests on 150 semiconductors to which it gave 1 to 4 eV, HSE06 missed the measured gap by 0.3 eV on average, and was up to about 1 eV too narrow in ionic ones."}, "notes": ["The change that spin–orbit coupling makes to the gap is from HSE06 made self-consistent with it.", "Coordinates of k are in the reciprocal axes of the conventional cell."], "caution": "The crystal's structure or ground state is in some doubt; see the notes after the results.", "structure": {"cell": {"a": 4.224, "b": 5.961, "c": 8.456}, "sites": [["Sr", "1a", 0, 0, 0], ["Sr", "2t", 0.5, 0.5, 0.2527], ["Sn", "1c", 0, 0, 0.5], ["S", "1e", 0, 0.5, 0], ["S", "1g", 0, 0.5, 0.5], ["S", "2s", 0.5, 0, 0.253]], "relaxed_in": "r²SCAN+rVV10", "starting_structure": "a calculated one, made by putting other elements into a structure from the Materials Project or the Crystallography Open Database and relaxing it with the learned potential PET-OMat"}, "values": {"band_gap_eV": 1.97, "gap_type": "indirect", "valence_top_at": "zone-boundary point k = (0, 0.5, 0.5)", "conduction_bottom_at": "zone-boundary point k = (0.5, 0.5, 0)", "least_direct_gap_eV": 2.2, "least_direct_gap_at": "zone-boundary point k = (0.5, 0.5, 0.5)", "band_gap_with_spin_orbit_eV": 1.93, "least_direct_gap_with_spin_orbit_eV": 2.05}, "ground_state": {"method": "r²SCAN+rVV10", "program": "dft", "energy_above_hull_meV_per_atom": 40, "band_gap_eV": 1.62, "band_gap_with_spin_orbit_eV": 1.58, "magnetic_order": "none"}, "notes_on_the_results": {"notes": ["The remaining notes are on the crystal's structure and ground state.", "Another structure of this formula, one from OQMD in space group Pmm2, lies 12 meV per atom below the crystal."]}, "run_times": {"this_property": ["HSE06 single point with band energies, 2 runs (8 atoms): 7 s (16 k-points, bands at 2 k-points) and 10 s (64 k-points, bands at 3 k-points) on 16 vCPUs (AMD EPYC).", "HSE06+SOC single point with band energies (8 atoms, 16 k-points, bands at 2 k-points): 46 s on 16 vCPUs (Intel Xeon).", "Together these used 17 vCPU-minutes."]}}